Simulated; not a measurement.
{"formula": "Zr6FeZn", "space_group": "I4/mmm", "property": "altermagnetism and spin splitting", "method": {"name": "r²SCAN", "program": "dft", "known_error": "Its classing of a given order agreed with a second analysis for all 137 antiferromagnets in our tests, so it is as sure as the calculated order and structure."}, "notes": ["The remaining notes are on the crystal's structure and ground state.", "r²SCAN puts the magnetic metals Cr, Fe and Co too low in energy beside many of their compounds, so one that has been made can seem unstable, most of all where that element is among its competing phases.", "r²SCAN can give a metal moments that are too large, or that the real one lacks, and can choose the wrong order."], "structure": {"cell": {"a": 4.575, "c": 15.621}, "sites": [["Zr", "4e", 0, 0, 0.2494], ["Zr", "8g", 0, 0.5, 0.1087], ["Fe", "2a", 0, 0, 0], ["Zn", "2b", 0, 0, 0.5]], "relaxed_in": "r²SCAN", "starting_structure": "a calculated one from the Alexandria database"}, "values": {"is_altermagnet": false, "largest_spin_moment_within_a_sphere_μB": 2.07}, "ground_state": {"method": "r²SCAN", "program": "dft", "energy_above_hull_meV_per_atom": 66, "magnetic_order": "antiferromagnetic"}, "notes_on_the_results": {"notes": ["In the calculated order, spins are parallel out to 6.47 Å, and opposed in all of the Fe–Fe pairs at 8.45 Å and in none at 9.15 Å. The real crystal's pattern can be another.", "It isn't an altermagnet, since a translation takes one spin's atoms to the other's, which makes the two spins' bands the same at every k-point. None of the orders that were searched is one."]}}